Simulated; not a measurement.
{"formula": "VCo6Ga", "space_group": "P4/mmm", "property": "magnetocrystalline anisotropy and orbital moments", "method": {"name": "r²SCAN with spin–orbit coupling, in the projected form, by second variation, summed by tetrahedra, without the spins' canting", "program": "dft", "known_error": "On 20 ferromagnetic metals in our tests, given their measured structures and orders, it had the measured easy direction for 16 and the anisotropy constant within a factor of two for 10, but another order can reverse its sign. r²SCAN has no unique form for spins that can tilt. On 60 random magnets with small cells, in the DFT code but with smearing, older PAW data and coarser k-meshes, the spin–orbit part in its multicollinear form, which we trust less, differed from the projected form's by a median of 21%, and had the other sign for 6."}, "notes": ["In the calculated order, spins are opposed in all of the Co3–V pairs at 2.49 Å and in all of the Co1–V pairs at 2.52 Å. An element's sites are numbered as they come in the structure. The real crystal's pattern can be another.", "The anisotropy field is 2K/M, the magnetic hardness is √(K/μ₀M²), and the bound on the energy product is for a coercivity as large as that field.", "The anisotropy is for 0 K, and includes the dipolar energy. We haven't tested the orbital moments against measurements.", "The remaining notes are on the crystal's structure and ground state.", "r²SCAN puts the magnetic metals Cr, Fe and Co too low in energy beside many of their compounds, so one that has been made can seem unstable, most of all where that element is among its competing phases.", "r²SCAN can give a metal moments that are too large, or that the real one lacks, and can choose the wrong order."], "structure": {"cell": {"a": 3.568, "c": 7.095}, "sites": [["V", "1a", 0, 0, 0], ["Co", "1c", 0.5, 0.5, 0], ["Co", "1d", 0.5, 0.5, 0.5], ["Co", "4i", 0, 0.5, 0.2457], ["Ga", "1b", 0, 0, 0.5]], "relaxed_in": "r²SCAN", "starting_structure": "a guess, made by putting other elements into another crystal's structure, and relaxing or resizing it with learned potentials"}, "values": {"anisotropy_constant_MJ_per_m3": 0.66, "anisotropy_energy_meV_per_magnetic_atom": 0.053, "easy_axis": "c", "direction_is_clear_of_the_k_point_error": true, "anisotropy_field_T": 1.9, "magnetic_hardness_parameter": 1.04, "bound_on_the_energy_product_kJ_per_m3": 153, "spin_magnetisation_T": 0.88, "orbital_moments_μB": {"spins along c": {"V": -0.02, "Co1": 0.053, "Co2": 0.065, "Co3": 0.059}, "spins along a": {"V": -0.016, "Co1": 0.054, "Co2": 0.062, "Co3": 0.059}}}, "ground_state": {"method": "r²SCAN", "program": "dft", "energy_above_hull_meV_per_atom": 130, "magnetic_order": "ferrimagnetic"}, "notes_on_the_results": {"notes": ["Spin–orbit coupling is added to the collinear state by second variation. In r²SCAN the spin moments within atomic spheres are V −1.42, Co1 1.42, Co2 1.59, Co3 1.48, Ga −0.05 μB. The magnetic atoms are taken to be those of V, Co1, Co2 and Co3.", "The easy axis is c. Spins at right angles to it, along a, cost 0.053 meV per magnetic atom more, so K = 0.66 MJ/m³, to within about 0.05 from the k-points and how they are summed.", "In meV per magnetic atom, the energy along a less that along c is made of +0.063 from spin–orbit coupling in second variation with smearing, −0.009 from removing the smearing and −0.001 from the dipolar fields between the atoms (without a sample's shape). Half the change in each element's spin–orbit energy is V −0.001, Co +0.065, Ga −0.001. That splits what two elements cause together equally between them, and would add up to the first part if second order were exact.", "Orbital moments are means over a site's atoms, projected on orthogonalised (Löwdin) atomic orbitals, in second variation, and positive where parallel to the atom's spin.", "The dipolar part is summed over the spin density of the run without spin–orbit coupling. It leaves out each atom's field on itself, taking an atom to be all the points that lie nearest to it.", "In its projected form, r²SCAN sees the spin density only along the direction that is being tested, so a tilt of the spins away from that direction has no exchange field. Symmetry lets the spins cant when they lie along some of these directions. The projected form leaves out the energy of that canting, which can exceed the whole anisotropy, and reverse its sign.", "The finest k-mesh has 3,456 points. The directions' energies are summed on it by tetrahedra, which have no smearing but converge more slowly with the k-mesh. The density, the spin and orbital moments and the elements' shares have a Gaussian smearing of 0.1 eV. The PAW data and the cutoff, of 561 eV, are the defaults of the DFT code."]}, "run_times": {"this_property": ["r²SCAN single point (8 atoms, 432 k-points, spin-polarised): 21 s on 4 vCPUs (Intel Xeon).", "NumPy and SciPy, dipolar sum over the spin density: 3 s on 4 vCPUs (Intel Xeon).", "r²SCAN single point with force-theorem magnetic anisotropy, continued from the converged state (8 atoms, 432 k-points, 3,456-point k-mesh for the non-self-consistent bands, spin-polarised): 2.5 min on 4 vCPUs (Intel Xeon).", "Together these used 12 vCPU-minutes."]}}